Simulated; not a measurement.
{"formula": "TlSbS2", "space_group": "P-1", "property": "an insulator's quasiparticle gap, with spin–orbit coupling", "method": {"name": "G₀W₀ with spin–orbit coupling, starting from the crystal as relaxed in r²SCAN+rVV10", "program": "dft", "run_in": "G₀W₀ with spin–orbit coupling", "as_run": ["G₀W₀ from r²SCAN, by the DFT code, on the structure that r²SCAN+rVV10 relaxed in the DFT code, with the screening's full dependence on frequency and without phonons. Each band edge is then moved as spin–orbit coupling moves it in r²SCAN."], "by_quantity": ["band gap, least direct gap: G₀W₀ from r²SCAN, plus r²SCAN's shift by spin–orbit coupling"], "in_general": "One step of many-body perturbation theory corrects the band edges, usually r²SCAN's. With elements beyond Ni, each then moves as spin–orbit coupling moves it in r²SCAN. Excitons and phonons are left out. On 23 heavy-atom crystals it missed measured gaps by 0.2 eV on average and 0.9 at worst, mostly too wide. Beyond those, CsF's was 0.8 too narrow. Copper's filled d levels make gaps about 1 eV too narrow, probably partly because our basis is incomplete. The DFT code calculates the quasiparticle levels, and r²SCAN's with and without the coupling. Our own scripts extrapolate the first in plane waves and k-points, interpolate them onto the crystal's denser bands, and add the coupling's effect.", "caveats": ["No parameter was fitted to measurement, but r²SCAN is G₀W₀'s usual start here because it came nearest to measured gaps in tests, which may have included this crystal."]}, "notes": ["G₀W₀ from r²SCAN, by the DFT code, on the structure that r²SCAN+rVV10 relaxed in the DFT code, with the screening's full dependence on frequency and without phonons. Each band edge is then moved as spin–orbit coupling moves it in r²SCAN."], "caution": "Some of these results are doubtful; see the notes after them.", "structure": {"cell": {"a": 6.148, "b": 6.319, "c": 11.78, "alpha": 101.37, "beta": 97.6, "gamma": 104.03}, "sites": [["Tl", "2i", 0.0606, 0.3087, 0.1613], ["Tl", "2i", 0.3987, 0.7169, 0.5841], ["Sb", "2i", 0.095, 0.2168, 0.6556], ["Sb", "2i", 0.468, 0.7854, 0.0939], ["S", "2i", 0.0877, 0.1824, 0.4058], ["S", "2i", 0.1271, 0.2134, 0.8803], ["S", "2i", 0.4863, 0.8125, 0.8613], ["S", "2i", 0.499, 0.7795, 0.3251]], "relaxed_in": "r²SCAN+rVV10", "starting_structure": "a measured one from the Crystallography Open Database"}, "values": {"band_gap_by_G₀W₀_plus_r²SCAN's_shift_by_spin–orbit_coupling_in_eV": 2.11, "least_direct_gap_by_G₀W₀_plus_r²SCAN's_shift_by_spin–orbit_coupling_in_eV": 2.11, "excess_of_the_least_direct_gap_over_the_band_gap_by_G₀W₀_plus_r²SCAN's_shift_by_spin–orbit_coupling_in_eV": 0}, "notes_on_the_results": {"notes": ["Band gap in G₀W₀, with spin–orbit coupling: 2.11 eV, direct, at a point near k = (−0.44, 0.13, 0.17). Here k is in the reciprocal axes of the conventional cell. Without the coupling the band gap is 2.15 eV, and indirect. The steps and the error that follow are of that gap.", "In r²SCAN without rVV10, G₀W₀'s two edge states lie 1.53 eV apart. With bare exact exchange in place of r²SCAN's exchange and correlation they would lie 6.6 eV apart, so screening takes back 4.4 eV. The quasiparticles' weights Z are 0.76 at the top and 0.79 at the bottom.", "Convergence: 18 k-points, with the screening and the empty bands cut off at 100 eV, give an unconverged 1.99 eV. Extrapolating the mesh, from 4 and 18 points, changes that by +0.01 eV. Extrapolating the basis, by runs with harder PAW files and cutoffs of up to 260 eV on a coarser mesh, and by a remainder that is fitted to higher cutoffs in small cells, changes it by +0.16 eV. An edge lies between the mesh's points, where the correction is interpolated. The numerical error is about ±0.06 eV, mostly from the basis."], "on_the_method": {"caveats": ["An edge lies between the mesh's points, where the correction is interpolated. The numerical error is about ±0.06 eV, mostly from the basis."], "uncertainty_of_the_calculation": {"band gap": "0.06 eV"}}}, "run_times": {"this_calculation": ["G₀W₀@r²SCAN quasiparticle energies with their ground state, 3 runs (16 atoms): from 60 s (2 k-points, 1,051 bands, 100 eV screening cutoff) to 86 s (2 k-points, 1,152 bands, 105 eV screening cutoff) on 4 vCPUs (Intel Xeon), summing to 3.7 min.", "G₀W₀@r²SCAN quasiparticle energies with their ground state, 2 runs (16 atoms): 28 s (18 k-points, 1,051 bands, 100 eV screening cutoff) and 90 s (2 k-points, 4,177 bands, 260 eV screening cutoff) on 60 vCPUs (AMD EPYC).", "G₀W₀@r²SCAN quasiparticle energies with their ground state (16 atoms, 2 k-points, 2,165 bands, 165 eV screening cutoff): 22 s on 16 vCPUs (AMD EPYC).", "r²SCAN+rVV10 single point with band energies, 2 runs (16 atoms, 24 k-points): 4 s (bands at 5 k-points) and 7 s (bands at 9 k-points) on 16 vCPUs.", "r²SCAN single point (16 atoms, 24 k-points): 8 s on 4 vCPUs (AMD EPYC).", "r²SCAN single point (16 atoms, 108 k-points): 9 s on 16 vCPUs (AMD EPYC).", "r²SCAN single point with band energies, 3 runs (16 atoms, 24 k-points): from 7 s (bands at 33 k-points) to 12 s (bands at 132 k-points) on 16 vCPUs (AMD EPYC), summing to 26 s.", "r²SCAN single point with band energies, 2 runs (16 atoms, 24 k-points): 16 s (bands at 5 k-points) and 21 s (bands at 15 k-points) on 4 vCPUs (Intel Xeon).", "r²SCAN+SOC single point with band energies (16 atoms, 24 k-points, with a search for the band edges over many further k-points): 28 s on 16 vCPUs (AMD EPYC).", "Together these used 2.7 vCPU-hours."]}}